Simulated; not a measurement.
{"material": "amorphous Ho₀.₈Mg₀.₂O₁.₄ on InGaP₂", "family": "amorphous insulators on silicon, germanium and other cubic channels", "design": {"channel": "InGaP2", "host": "Ho", "guest": "Mg", "share": 0.2, "nitrogen": 0}, "what": "one cell of amorphous Ho₀.₈Mg₀.₂O₁.₄", "formula": "Ho32Mg8O56", "method": "Quenched from the melt with the learned potential PET-MAD, which also gave the vibrations, and relaxed with its cell in r²SCAN (our DFT code). The gap with vibrations is from one snapshot, so its difference from the gap at rest is noisy. A gap is at Γ. It passes over one filled level for every 20 anions, and up to as many empty ones that are spread over fewer than ten atoms. The optical permittivity is from r²SCAN in VASP.", "check_against_measurements": {"summary": "This method failed its check, against internal photoemission from one group on 12 channels and photoemission from seven groups on silicon. Between channels, a change in the insulator's conduction edge over the channel's valence edge was 0.68 eV off (root mean square), where 0.5 was allowed and predicting no change gives 0.70. A change of insulator was 0.69 eV off for electrons, against 0.64, and 0.87 for holes, against 0.92. Without silica, both were about twice as far off as predicting no change. Against internal photoemission, the conduction edges of insulators other than silica lay 0.5 eV too low on silicon, on average, and 0.5 eV too high on germanium. Barriers for holes were 0.7 eV too high on average, and Al₂O₃'s and HfO₂'s on silicon 0.9 to 2.3 eV too high. Nine of the alloy channels weren't compared, SiGe among them. The channel's gap, which the barrier for electrons subtracts, is unchecked, as are the density, the permittivity and the bonds.", "properties": {}}, "known_limit": "Where our DFT code holds a lanthanide's 4f shell in the core, it uses pslibrary's PAW files with an added f projector. That projector was set by agreement with VASP, so a repeat in VASP isn't wholly independent.", "caveats": ["The learned potential treated Ho as Y. DFT has Ho with its 4f shell in the core, so the edges leave out any 4f levels.", "By our own rule, a cell is partly crystallised if its cations' strongest Bragg peak is over half a perfect crystal's. Glassy ones have 0.15 to 0.4 of it, and some lie between.", "The hybrid's gaps of these glasses can miss those of real films by about 2 eV either way. Silica's is 9.9 eV against a measured 8.9 (Afanas'ev and Stesmans, 2000)."], "quench_ps": 13.8, "partly_crystallised": false, "density_g_cm3": 7.672, "optical_permittivity_zz": 3.632, "gap_ev": {"r2scan": 3.916, "hse06": 4.896, "dielectric_dependent_pbe0": 5.853, "dielectric_dependent_pbe0_with_vibrations": 5.658}, "cations": {"Ho": {"anions_around": 6.094, "median_bond_angstrom": 2.265}, "Mg": {"anions_around": 4.375, "median_bond_angstrom": 1.998}}, "largest_force_left_ev_angstrom": 0.036, "structure_from_learned_potential": {"lattice_angstrom": [[11.27, 0.0, 0.0], [0.0, 11.27, 0.0], [0.0, 0.0, 11.27]], "sites_fractional": [["Ho", 0.6271, 0.3067, 0.6087], ["O", 0.0832, 0.8341, 0.7369], ["O", 0.856, 0.9149, 0.8688], ["Mg", 0.9502, 0.3546, 0.658], ["Ho", 0.1313, 0.2389, 0.4138], ["Ho", 0.7896, 0.4241, 0.8945], ["Ho", 0.4192, 0.3024, 0.8898], ["Ho", 0.5727, 0.0205, 0.7248], ["O", 0.0777, 0.0455, 0.3823], ["O", 0.4803, 0.8102, 0.7014], ["O", 0.5913, 0.8716, 0.0536], ["Ho", 0.95, 0.0585, 0.2127], ["O", 0.4503, 0.606, 0.4274], ["Mg", 0.1641, 0.208, 0.7234], ["O", 0.8992, 0.9375, 0.5754], ["Ho", 0.6836, 0.2597, 0.107], ["Ho", 0.9453, 0.6164, 0.1171], ["O", 0.2212, 0.0546, 0.6516], ["Ho", 0.5454, 0.537, 0.0585], ["Mg", 0.8478, 0.1053, 0.5829], ["O", 0.4896, 0.2022, 0.7138], ["O", 0.8159, 0.1943, 0.237], ["Mg", 0.1305, 0.3794, 0.2029], ["O", 0.6968, 0.7024, 0.4969], ["Mg", 0.7126, 0.8232, 0.1813], ["Ho", 0.6385, 0.5728, 0.3512], ["O", 0.74, 0.1136, 0.7163], ["O", 0.0679, 0.6908, 0.9873], ["Ho", 0.4484, 0.8051, 0.4993], ["Ho", 0.746, 0.7515, 0.9297], ["Ho", 0.0739, 0.2546, 0.9797], ["O", 0.5878, 0.4125, 0.2204], ["Mg", 0.9067, 0.8419, 0.7234], ["O", 0.2374, 0.2416, 0.8748], ["Ho", 0.2342, 0.5916, 0.9899], ["Ho", 0.8377, 0.1131, 0.885], ["O", 0.6181, 0.3818, 0.9556], ["Ho", 0.4502, 0.614, 0.7732], ["O", 0.8592, 0.2857, 0.9967], ["O", 0.9609, 0.2335, 0.5288], ["Ho", 0.7592, 0.5702, 0.6248], ["O", 0.3133, 0.1427, 0.3648], ["O", 0.731, 0.4414, 0.4668], ["O", 0.4741, 0.3054, 0.4749], ["O", 0.721, 0.1744, 0.4831], ["Ho", 0.8356, 0.3023, 0.3891], ["Ho", 0.4363, 0.2844, 0.2711], ["O", 0.0805, 0.9065, 0.1769], ["O", 0.8616, 0.7964, 0.0858], ["O", 0.036, 0.7638, 0.4526], ["O", 0.2796, 0.5507, 0.7035], ["O", 0.3688, 0.6232, 0.1311], ["Ho", 0.3738, 0.1497, 0.5508], ["O", 0.0113, 0.3792, 0.3319], ["Ho", 0.6351, 0.0386, 0.37], ["Ho", 0.3545, 0.4535, 0.5484], ["O", 0.3556, 0.9491, 0.1153], ["O", 0.2936, 0.8033, 0.3231], ["O", 0.7953, 0.9367, 0.2963], ["O", 0.5088, 0.0049, 0.5388], ["O", 0.6689, 0.1183, 0.9739], ["O", 0.0016, 0.2446, 0.7873], ["O", 0.9875, 0.0705, 0.0149], ["O", 0.565, 0.1339, 0.2269], ["O", 0.5702, 0.6729, 0.9131], ["Ho", 0.2921, 0.5903, 0.3093], ["O", 0.6136, 0.6737, 0.1882], ["Ho", 0.8429, 0.8055, 0.4283], ["Ho", 0.5002, 0.0547, 0.046], ["Ho", 0.008, 0.5574, 0.4068], ["O", 0.784, 0.3895, 0.7057], ["Ho", 0.0147, 0.8743, 0.9872], ["O", 0.7923, 0.5745, 0.0066], ["O", 0.2746, 0.3934, 0.3002], ["O", 0.8549, 0.6396, 0.3085], ["Ho", 0.2904, 0.8894, 0.7586], ["O", 0.3209, 0.7447, 0.8871], ["O", 0.5408, 0.4857, 0.6574], ["Ho", 0.4479, 0.7987, 0.1938], ["O", 0.1189, 0.1975, 0.1879], ["O", 0.5528, 0.8647, 0.3384], ["O", 0.1002, 0.441, 0.0474], ["Mg", 0.477, 0.8215, 0.9232], ["O", 0.4314, 0.2404, 0.0698], ["O", 0.9665, 0.5318, 0.6007], ["Ho", 0.2305, 0.0281, 0.2313], ["O", 0.4414, 0.9854, 0.865], ["O", 0.1948, 0.5572, 0.4772], ["Ho", 0.1389, 0.6551, 0.6358], ["O", 0.263, 0.8114, 0.5807], ["O", 0.1073, 0.6192, 0.2425], ["Mg", 0.1209, 0.787, 0.2939], ["O", 0.3935, 0.4894, 0.9239], ["O", 0.2311, 0.2927, 0.5775], ["Ho", 0.101, 0.9344, 0.5448], ["O", 0.8111, 0.6995, 0.7549]]}, "structure_after_r2scan": {"lattice_angstrom": [[10.811, -0.019, 0.197], [-0.019, 11.068, -0.064], [0.197, -0.064, 11.524]], "sites_fractional": [["Ho", 0.6284, 0.2961, 0.6213], ["O", 0.0845, 0.8295, 0.7264], ["O", 0.856, 0.916, 0.8705], ["Mg", 0.9544, 0.3596, 0.6539], ["Ho", 0.1365, 0.2387, 0.4118], ["Ho", 0.8018, 0.4289, 0.8893], ["Ho", 0.4273, 0.2986, 0.8932], ["Ho", 0.571, 0.0122, 0.7265], ["O", 0.0811, 0.041, 0.3803], ["O", 0.4846, 0.8083, 0.6986], ["O", 0.5974, 0.8758, 0.0703], ["Ho", 0.9573, 0.064, 0.206], ["O", 0.4498, 0.6067, 0.4174], ["Mg", 0.1698, 0.2095, 0.7223], ["O", 0.8986, 0.9362, 0.5818], ["Ho", 0.6878, 0.2619, 0.1022], ["Ho", 0.9339, 0.6165, 0.1183], ["O", 0.2242, 0.0512, 0.6473], ["Ho", 0.5497, 0.5371, 0.0568], ["Mg", 0.8513, 0.1061, 0.5835], ["O", 0.4841, 0.1967, 0.7135], ["O", 0.8071, 0.1928, 0.2377], ["Mg", 0.1304, 0.376, 0.2031], ["O", 0.6776, 0.7095, 0.5068], ["Mg", 0.7221, 0.8207, 0.1971], ["Ho", 0.6449, 0.5737, 0.3463], ["O", 0.7385, 0.1201, 0.717], ["O", 0.0579, 0.6828, 0.9866], ["Ho", 0.4765, 0.7969, 0.5083], ["Ho", 0.7333, 0.7607, 0.9404], ["Ho", 0.0776, 0.2527, 0.9814], ["O", 0.6007, 0.4111, 0.2213], ["Mg", 0.9027, 0.837, 0.7263], ["O", 0.2416, 0.2366, 0.8724], ["Ho", 0.2316, 0.5888, 0.9975], ["Ho", 0.8422, 0.1158, 0.8782], ["O", 0.6235, 0.3819, 0.9483], ["Ho", 0.4487, 0.6173, 0.7789], ["O", 0.8633, 0.2905, 0.9962], ["O", 0.9632, 0.2375, 0.5267], ["Ho", 0.7465, 0.5728, 0.628], ["O", 0.3216, 0.1388, 0.3643], ["O", 0.7768, 0.4708, 0.4525], ["O", 0.4877, 0.3041, 0.4732], ["O", 0.7211, 0.1737, 0.4876], ["Ho", 0.8345, 0.2991, 0.3881], ["Ho", 0.4404, 0.2842, 0.2707], ["O", 0.0794, 0.9063, 0.1685], ["O", 0.8611, 0.798, 0.0844], ["O", 0.0259, 0.761, 0.4517], ["O", 0.2855, 0.5501, 0.6943], ["O", 0.3662, 0.6252, 0.1329], ["Ho", 0.3795, 0.146, 0.5453], ["O", 0.0114, 0.3775, 0.3334], ["Ho", 0.6414, 0.0472, 0.3624], ["Ho", 0.3598, 0.4558, 0.5421], ["O", 0.3557, 0.926, 0.1008], ["O", 0.278, 0.8189, 0.3138], ["O", 0.8083, 0.9454, 0.3019], ["O", 0.5199, 1.0, 0.54], ["O", 0.668, 0.1221, 0.9671], ["O", 0.9999, 0.2529, 0.7878], ["O", 0.988, 0.072, 0.0112], ["O", 0.5606, 0.1261, 0.2199], ["O", 0.5499, 0.6844, 0.9283], ["Ho", 0.2825, 0.5937, 0.312], ["O", 0.6152, 0.6682, 0.1882], ["Ho", 0.8304, 0.8174, 0.4374], ["Ho", 0.5022, 0.0535, 0.0463], ["Ho", 0.9851, 0.5571, 0.412], ["O", 0.7808, 0.3916, 0.705], ["Ho", 0.0167, 0.8725, 0.986], ["O", 0.7768, 0.5753, 0.0079], ["O", 0.2762, 0.3939, 0.2995], ["O", 0.8411, 0.6654, 0.3045], ["Ho", 0.2907, 0.8843, 0.748], ["O", 0.3017, 0.7411, 0.8792], ["O", 0.5476, 0.4901, 0.6523], ["Ho", 0.4562, 0.7954, 0.2047], ["O", 0.1232, 0.1925, 0.187], ["O", 0.5733, 0.8613, 0.34], ["O", 0.1001, 0.4378, 0.0519], ["Mg", 0.4372, 0.8257, 0.9569], ["O", 0.436, 0.2465, 0.0729], ["O", 0.9652, 0.5394, 0.6077], ["Ho", 0.2395, 0.0099, 0.2378], ["O", 0.439, 0.9813, 0.869], ["O", 0.1864, 0.5504, 0.4739], ["Ho", 0.1379, 0.6508, 0.6317], ["O", 0.2725, 0.805, 0.5724], ["O", 0.0944, 0.6151, 0.2447], ["Mg", 0.0988, 0.7876, 0.2888], ["O", 0.3911, 0.4868, 0.9209], ["O", 0.2347, 0.2917, 0.5735], ["Ho", 0.1079, 0.9266, 0.5382], ["O", 0.7926, 0.6973, 0.7629]]}, "run_times": ["r²SCAN and HSE06 on the channel's crystal in our DFT code (8 atoms): 85 s on 16 vCPUs (Intel Xeon).", "melt, quench and vibrations of the glass with PET-MAD, 6 runs (96 atoms): 2,097 to 2,269 s each on 4 vCPUs (AMD EPYC).", "r²SCAN relaxation of the glass in our DFT code, 6 runs (96 atoms): 159 to 486 s each on 16 vCPUs (AMD EPYC, Intel Xeon).", "levels of the glass in our DFT code, once with HSE06 and twice with dielectric-dependent PBE0, 6 runs (96 atoms): 196 to 434 s each on 16 vCPUs (AMD EPYC, Intel Xeon).", "melt and quench of the insulator on the channel with PET-MAD, 10 runs (232 atoms): 921 to 1,256 s each on 16 vCPUs (AMD EPYC).", "r²SCAN relaxation of the stack in our DFT code, 10 runs (232 atoms): 219 to 548 s each on 16 vCPUs (AMD EPYC, Intel Xeon)."]}